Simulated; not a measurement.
{"formula": "MgTe", "space_group": "F-43m", "property": "point defect", "of": {"defect": "F on Te's site"}, "method": {"name": "r²SCAN+rVV10 supercell at one k-point, searched from several starting structures in PBEsol, corrected for its size, and set against HSE06's band edges", "program": "VASP 6.6.1, with our DFT code for the band edges and the permittivity, and pydefect 0.10.1 for the correction", "known_error": "Twenty donors' levels were 0.15 eV from measured ones on average, but the seven deeper than 0.1 eV were 0.4 off and the worst 1.4; formation energies were 0.5 eV off for Schottky and Frenkel pairs, nearly all in halides, and a like calculation of neutral oxygen vacancies was 0.8 eV off."}, "notes": ["Charges from +1 to −3 were calculated, in a supercell of 54 atoms whose images lie 13.7 Å apart. There, at one mean-value k-point, away from Γ, VASP relaxed 18 defect structures with PBEsol, and then, with r²SCAN+rVV10, the best at each charge that the defect held. A relaxation stops, often at its first step in the second functional, once it is predicted to gain under 4 meV more in the first or 8 meV in the second, and that gain is counted. One that runs out of steps may have up to 50 meV left. The size correction (after Kumagai and Oba) uses a static permittivity of 7.2.", "The remaining notes are on the crystal's structure and ground state.", "The gap in r²SCAN+rVV10 is typically 20 to 30% too narrow, by our tests.", "With spin–orbit coupling a gap in r²SCAN+rVV10 is usually too narrow, so it needn't be nearer the real one than the gap without."], "caution": "Some of these results are doubtful; see the notes after them.", "structure": {"cell": {"a": 6.441}, "sites": [["Mg", "4a", 0, 0, 0], ["Te", "4c", 0.25, 0.25, 0.25]], "relaxed_in": "r²SCAN+rVV10", "starting_structure": "a calculated one from the Open Quantum Materials Database"}, "values": {"host_band_gap_eV": 3.33, "stable_charges": [1, 0, -1], "transition_levels": [{"charges": "+1/0", "above_valence_band_eV": 2.33, "below_conduction_band_eV": 1.0}, {"charges": "0/-1", "above_valence_band_eV": 2.39, "below_conduction_band_eV": 0.94}], "formation_energy_with_fermi_level_at_valence_band_top_eV": {"+1": -0.04, "0": 2.29, "-1": 4.68, "-2": 8.33}, "formation_energy_with_fermi_level_in_mid_gap_eV": 1.63, "growth_for_these_energies": {"favours_the_defect": "most", "chemical_potentials_from_elements_at_0_K_eV": {"F": -5.81, "Te": -2.06}, "in_equilibrium_with": ["elemental Mg", "solid MgF₂ from the Materials Project"]}, "unpaired_electrons": {"+1": 0, "0": 1, "-1": 0}, "capture_of_a_carrier": {"charge_before": 0, "captures": "hole", "zero_phonon_line_eV": 2.33, "relaxation_energy_eV": 1.04, "mean_phonon_energy_meV": 21, "huang_rhys_factor": 49.3, "classical_barrier_to_nonradiative_capture_eV": 0.4, "emission_peak_if_radiative_eV": 1.29, "emission_width_at_300_K_eV": 0.56}}, "ground_state": {"method": "r²SCAN+rVV10", "program": "our DFT code", "energy_above_hull_meV_per_atom": 0, "magnetic_order": "none"}, "notes_on_the_results": {"notes": ["Aligned by the mean electrostatic potential, HSE06's valence-band top lies 0.27 eV below r²SCAN+rVV10's, and its conduction-band bottom 0.02 eV below r²SCAN+rVV10's, whose gap is 3.08 eV with the supercell's settings. These values leave out spin–orbit coupling, which narrows the ground state's gap by 0.26 eV. Unless it is said below, a deep level stays put while those edges move, so its depth changes by that edge's shift.", "At a charge of +1, it has 2 Mg at 1.93 Å, where Te had 4 Mg at 2.79 Å (of which 2 Mg are now 4.23 to 4.27 Å away), and lies 1.1 Å off the site, and 2 Mg atoms have moved 0.7 to 0.8 Å away from the defect's site. At a charge of 0, with one unpaired electron and 49% of the atoms' spin on two Mg and one F, it has 2 Mg at 1.93 Å, where Te had 4 Mg at 2.79 Å (of which 2 Mg are now 3.62 Å away), and lies 1.3 Å off the site. At a charge of −1, it has 2 Mg at 1.90 Å, where Te had 4 Mg at 2.79 Å (of which 2 Mg are now 3.44 to 3.59 Å away), and lies 1.6 Å off the site, and 3 Mg atoms have moved 0.6 to 0.7 Å towards the defect's site.", "At a charge of 0 the defect can capture a hole from the valence-band top, which frees 2.33 eV. The atoms then move, by 7.4 amu^½ Å in mass-weighted distance, and give 1.04 eV to phonons, so the emission peaks at 1.29 eV. Of that relaxation, 0.12 eV is the correction for the cell's size, mostly for the ions' polarisation beyond it. The motion and its forces are only those within the cell. By the forces that set off that motion, the phonons' mean energy is 21 meV, and so the Huang–Rhys factor is 49. That makes the band 0.35 eV wide at half its height in the cold, and 0.56 eV at 300 K. The two states' parabolas cross 0.40 eV up, which is the classical barrier to capture without light. Any error in HSE06's gap passes into these energies. Stiff modes rule the phonons' mean energy, so the Huang–Rhys factor is a lower bound. In our tests in GaN, this method's emission peaks were 0.15 to 0.9 eV too low.", "With the Fermi level at the valence-band top, the formation energy is 12.40 eV at a charge of −3. By these runs that charge is never stable, and in a larger cell the defect may not keep it.", "F₂ is taken as no richer than at 1000 K and 1 bar, and all else is at 0 K. With the Fermi level less than 0.04 eV above the valence-band top its energy is below zero, so it would form until it had pushed the Fermi level back.", "The charge 0 is stable by only 0.03 eV, which is within this method's error, so it may not be stable at all. Only the nearest neighbours are listed, so longer bonds may be left out. HSE06 often makes so wide a gap too narrow, by a few tenths of an eV or, in the widest, by over 2 eV, so levels may lie further from one edge or both than is given, and one just inside the true gap may be missed. The edges' error also passes into the formation energies of charged states, and of those with a shallow or localised carrier."]}, "run_times": {"this_property": ["Our DFT code, r²SCAN single point, 2 runs (2 atoms): 3 s (5×5×5 k-mesh) and 4 s (8×8×8 k-mesh) on 4 vCPUs (Intel Xeon).", "Our DFT code, r²SCAN single point with band energies, 3 runs (2 atoms): from 3 s (5×5×5 k-mesh, bands at 11 k-points) to 6 s (7×7×7 k-mesh, bands at 4 k-points) on 4 vCPUs, summing to 13 s.", "Our DFT code, HSE06 single point (2 atoms, 4×4×4 k-mesh): 6 s on 16 vCPUs (AMD EPYC).", "Our DFT code, r²SCAN DFPT Γ-point phonons, permittivity and Born charges with their ground state (2 atoms, 5×5×5 k-mesh, further k-points of its own for the field's response): 11 s on 4 vCPUs (AMD EPYC).", "pydefect, finite-size charge corrections, 21 runs: 2 to 3 s each on 4 vCPUs, summing to 46 s.", "Its runs, timed or not, include those on the perfect crystal, and any on an element, but not those behind its hull of competing phases."]}}